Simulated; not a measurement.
{"material": "amorphous Si₈₂Al₁₈ oxynitride with 68% N", "nominal_atomic_percent": {"Al": 7.42, "N": 39.96, "O": 18.81, "Si": 33.81}, "how_its_cells_were_made": "The learned potential PET-MAD-S 1.6 cooled 6 melts of about 98 atoms (starting temperature 3700 to 4000 K) at 82 to 89 K/ps, with its pressure corrected to DFT's, to 45% of their starting temperature, and then to 300 K in a few ps. VASP, in r²SCAN+rVV10 without spin, then relaxed each glass's atoms and volume at 0 K. Springs kept the hot anions from pairing. So fast a quench leaves more disorder than a real glass has, and the composition may really crystallise or unmix.", "cell": "Number 1 of 6. One cell's values scatter about the glass's.", "atoms_in_the_cell": {"Al": 7, "N": 39, "O": 18, "Si": 33}, "structure": {"method": "A learned potential's quench, last relaxed in r²SCAN+rVV10 by our DFT code.", "cubic_cell_side_angstrom": 10.242, "positions_angstrom": {"Al": [[3.93, 3.23, 9.81], [8.04, 4.24, 0.43], [1.86, 2.96, 1.92], [9.36, 8.62, 2.7], [10.21, 5.49, 2.4], [3.25, 8.79, 1.67], [5.86, 4.99, 1.84]], "N": [[2.96, 0.01, 2.64], [8.77, 8.84, 4.51], [6.1, 2.83, 6.59], [10.23, 2.62, 8.34], [5.37, 2.02, 9.49], [4.75, 1.82, 4.13], [1.59, 4.75, 2.09], [7.41, 2.06, 3.98], [0.13, 10.12, 2.36], [6.27, 9.57, 4.03], [6.94, 5.9, 0.51], [9.12, 5.05, 7.01], [0.16, 6.84, 3.76], [2.5, 7.39, 2.49], [7.24, 8.19, 6.81], [9.47, 4.9, 9.71], [3.39, 9.1, 10.1], [9.67, 6.84, 1.2], [2.16, 9.13, 7.33], [3.34, 3.67, 5.64], [5.58, 0.82, 1.97], [8.98, 2.44, 6.18], [7.71, 8.46, 1.8], [2.31, 1.1, 8.72], [1.37, 1.51, 6.19], [1.74, 2.05, 3.61], [0.89, 1.98, 0.67], [3.27, 6.11, 7.54], [9.83, 10.06, 7.38], [2.76, 6.87, 5.29], [0.71, 9.42, 9.92], [8.8, 7.74, 9.24], [5.15, 4.44, 9.06], [5.46, 7.45, 9.11], [7.88, 6.35, 5.24], [3.78, 2.59, 1.37], [1.37, 9.22, 4.69], [2.33, 3.86, 9.19], [6.73, 3.32, 1.48]], "O": [[5.94, 7.09, 3.41], [7.69, 3.35, 8.89], [4.61, 8.47, 6.76], [10.15, 7.57, 6.37], [5.18, 5.63, 5.53], [8.87, 0.31, 10.1], [6.92, 5.77, 7.92], [6.63, 4.76, 3.47], [0.84, 4.07, 5.43], [7.21, 0.45, 6.13], [3.2, 6.06, 0.17], [4.27, 5.28, 2.3], [4.03, 1.14, 6.55], [5.85, 9.74, 8.88], [8.92, 4.19, 2.01], [8.86, 4.17, 4.26], [5.12, 8.51, 1.45], [1.17, 6.56, 8.99]], "Si": [[3.18, 7.7, 6.78], [0.09, 0.46, 0.76], [1.35, 2.48, 9.33], [4.6, 2.45, 5.71], [2.6, 0.75, 7.09], [6.15, 0.98, 3.55], [1.84, 2.84, 5.13], [9.49, 4.03, 5.7], [9.46, 9.39, 9.05], [2.16, 9.68, 9.17], [0.61, 9.08, 6.3], [5.62, 2.12, 0.91], [9.29, 7.3, 4.93], [3.57, 5.4, 5.93], [6.29, 8.52, 2.68], [10.02, 6.48, 9.79], [3.95, 1.38, 2.63], [1.46, 0.27, 3.42], [7.96, 6.48, 6.96], [8.08, 7.3, 0.64], [1.78, 7.54, 4.03], [9.2, 3.99, 8.35], [10.1, 1.51, 7.06], [5.98, 5.88, 9.24], [7.38, 9.25, 5.37], [5.02, 8.82, 10.0], [7.42, 2.0, 5.74], [7.79, 3.54, 3.12], [5.89, 8.48, 7.78], [6.1, 3.11, 8.39], [6.38, 6.02, 4.52], [2.51, 5.57, 9.01], [2.84, 5.83, 1.79]]}}, "density": {"method": "The volume that VASP's r²SCAN+rVV10 gave after the learned potential's quench.", "known_error": "It was 4% from the measured density (root mean square) in 45 oxide glasses and dense films.", "g_per_cm3": 3.01}, "thermal_conductivity": {"method": "Calculated by the harmonic theory of Allen and Feldman, in r²SCAN+rVV10 without spin, by our plane-wave PAW DFT code. That relaxed the cell's atoms again at its volume, to 0.003 eV/Å, and found its force constants by perturbation theory, at 500 eV and Γ. They were interpolated to 4×4×4 wavevectors, with the long-ranged forces of the Born charges. A mode's diffusivity sums its couplings to the others by the heat flux, and we gave that sum's delta function a Gaussian's standard deviation of 1.8 meV, which is four spacings of the lower half of the modes. The modes have Bose–Einstein statistics, and the structure is frozen at every temperature. Anharmonicity, the long free paths of sound waves, any electrons' heat and a film's interfaces are left out.", "known_error": "It usually reads low, and it failed its check on films. For about 55 bulk oxide glasses at room temperature, it gave a median 0.8 of the measured value, and 0.65 to 1.1 for eight in ten. About a quarter of those were measured as diffusivities, which we multiplied by our own heat capacities. For 19 oxide and nitride films the median was 0.8 too, but that range was 0.5 to 1.6, and it predicted the changes between one laboratory's films no better than assuming none. In–Zn and In–Ga–Zn oxides read 0.45 to 0.75, and no oxide of Hf or Zr could be checked. Other temperatures are nearly unchecked, and the cold values can be much lower still, as Si₃N₄'s was at 100 K.", "cautions": ["Some of these results are doubtful; see the notes after them."], "at_300_k_w_per_m_k": 1.33, "along_x_y_and_z_at_300_k_w_per_m_k": [1.27, 1.29, 1.43], "by_temperature_w_per_m_k": {"100 K": 0.493, "150 K": 0.791, "200 K": 1.02, "250 K": 1.2, "300 K": 1.33, "400 K": 1.51, "500 K": 1.62, "600 K": 1.69}, "notes_on_the_results": {"cautions": ["In this cell, halving or doubling the Gaussian changes the value at 100 K by 11%."]}}, "dielectric_response": {"method": "Perturbation theory in r²SCAN+rVV10 by our DFT code, on a shifted 2×2×2 mesh, with the ions' part from the harmonic modes at Γ. One soft mode can dominate that part in a cell.", "known_error": "These weren't themselves checked against measurements. In 356 oxide cells both constants were a median 2% above those of a method in VASP, whose static constant erred by about 25% against measured oxides. That one was 1.6 to 1.8 times too high for five of nine films with much La or Zr, and only 0.4 to 0.6 of the four highest measured constants, those of Nb₂O₅, SrTa₂O₆, LaLuO₃ and a bismuth borate.", "electronic_dielectric_constant": 3.66, "static_dielectric_constant": 8.34, "mean_born_charges_e": {"Al": 2.76, "N": -2.36, "O": -1.97, "Si": 3.27}}, "run_times": ["r²SCAN+rVV10 relaxation, perturbation theory with a field and Allen–Feldman sums in our DFT code (97 atoms): 431 s on 16 vCPUs (AMD EPYC)."]}